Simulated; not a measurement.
{"formula": "YbRhCu", "space_group": "Imma", "property": "plasma frequency and Fermi velocity", "method": {"name": "r²SCAN", "program": "The DFT code and BoltzTraP2 26.3.1", "known_error": "In our tests on 28 metals, its plasma frequencies missed the measured ones by 13% in the median and were mostly too high, most of all in the magnets Fe and FeSn, at 1.7 and 2.6 times the measured."}, "notes": ["The sums over the Fermi surface are at 300 K, without spin–orbit coupling. The plasma frequency is Drude's, unscreened. All electrons are taken to have one mean free path λ, which isn't calculated. Correlations that make electrons heavier are left out.", "These are the figures of the magnetic order that is given, and can change much with that order.", "The remaining notes are on the crystal's structure and ground state.", "r²SCAN binds trivalent Yb too weakly, by about 0.6 eV for each Yb atom beyond its usual error, and divalent YbCl₂ by 0.4, in our tests against measurement. It also puts Yb's filled 4f levels too high, which narrows the gap of a compound of divalent Yb or closes it."], "caution": "Some of these results are doubtful; see the notes after them.", "values": {"plasma_frequency_eV": 2.93, "rms_fermi_velocity_1e5_m_per_s": 1.74, "resistivity_times_mean_free_path_1e-16_ohm_m2": 12.8, "lowest_plasma_frequency_eV": 2.56, "highest_plasma_frequency_eV": 3.52, "resistivity_times_mean_free_path_along_best_axis_1e-16_ohm_m2": 10.5, "resistivity_times_mean_free_path_along_worst_axis_1e-16_ohm_m2": 15.0}, "structure": {"cell": {"a": 4.957, "b": 5.445, "c": 7.373}, "sites": [["Yb", "4e", 0, 0.25, 0.6239], ["Rh", "4a", 0, 0, 0], ["Cu", "4c", 0.25, 0.25, 0.25]], "relaxed_in": "r²SCAN", "starting_structure": "a guess, made by putting other elements into another crystal's structure, and relaxing or resizing it with learned potentials"}, "ground_state": {"method": "r²SCAN", "program": "dft", "energy_above_hull_meV_per_atom": 0, "magnetic_order": "antiferromagnetic", "kind_of_order_is_decided_in_this_method": false}, "notes_on_the_results": {"notes": ["The plasma frequency is 3.52 eV along b, 2.61 along a and 2.56 along c, with a root mean square of 2.93. On their own k-mesh, these sums have 1.80 states per eV and atom at the Fermi level.", "The resistivity times λ is 10.5 × 10⁻¹⁶ Ω m² along b, 13.6 along a and 15.0 along c, with a harmonic mean of 12.8.", "A check of the slopes at some points suggests that the interpolation makes the plasma frequency about 5% too low.", "The remaining notes are on the crystal's structure and ground state.", "The magnetic order is undecided, since the lowest states are too close to rank with confidence. DFT often gives a metal weak moments that the real one lacks, so this one's may not be real.", "Spin–orbit coupling takes the ground state's density of states at the Fermi level from 1.63 to 2.26 per eV per atom. So large a change may come from a sharp peak, and is then unreliable.", "Spin–orbit coupling takes the ground state's largest spin moment from 0.32 to 0.20 μB."]}, "run_times": {"this_property": ["r²SCAN single point with band energies, 59 runs (12 atoms, 504 k-points, spin-polarised): from 19 s (bands at 80 k-points) to 45 s (bands at 290 k-points) on 16 vCPUs (AMD EPYC), summing to 29 min.", "BoltzTraP2, band interpolation and Boltzmann transport, 5 runs (12 atoms, 32 bands): from 9 s (80 irreducible k-points) to 77 s (3,150 irreducible k-points) on 4 vCPUs (Intel Xeon), summing to 2.1 min.", "BoltzTraP2, band interpolation and Boltzmann transport (12 atoms, 32 bands, 8,398 irreducible k-points): 4.7 min on 32 vCPUs (Intel Xeon).", "Together these used 10 vCPU-hours."]}}